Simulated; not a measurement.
{"fragment": "CH3CH(CH3)CH3", "formula": "C4H10", "face": "NiAl(100)", "about": "Part of a network of reactions for the thermal atomic layer deposition of NiAl on itself. The slab was cut from the crystal at rev-vdW-DF2's lattice (a = 2.881 Å), and is 8.6 Å thick, with its lowest 57% of atoms held and Al outermost. In rev-vdW-DF2 its surface energy is 26% above that of the lowest face that was tried, (110), at chemical potentials midway between those of the film's equilibria with its two neighbouring solids. In rev-vdW-DF2's tests of this slab with Cl, CO and an adatom, a finer k-mesh than the energies' moved an energy of adsorption by up to 0.02 eV (1.4%), a wider cell (where the site was the same) by 0.007 eV (0.4%), and more held layers by 0.03 eV (1.9%), where the percentages are of those energies' mean size.", "method": "Plane-wave PAW DFT. rev-vdW-DF2 made the structures and vibrations, from starts that learned potentials proposed, and r²SCAN+rVV10, optB88-vdW and RPBE are single points on those structures. optB88-vdW is close kin to rev-vdW-DF2, so their agreement shows little, and RPBE has no dispersion, so it binds large fragments too weakly. A star marks what is adsorbed. Each fragment is alone in its cell on a clean face, where a film that grows is crowded and rough. Energies are electronic, with no zero-point energy unless they say so. The slab is Al48Ni36, with its lowest 48 atoms held, in a cell of 1.00 nm² by 27.5 Å, with a dipole correction. Its k-mesh is 2×2 shifted for structures and 3×3 shifted for energies, which are extrapolated from a Gaussian smearing of 0.2 eV. Each energy had a search for lower electronic states. rev-vdW-DF2's also tested for a magnet, and the other methods have spin only where it found one. Free molecules and solids were relaxed in rev-vdW-DF2 too, in cells and meshes of their own, and each method has one cutoff for them and the slab. Atoms count as bonded within 1.22 times the sum of their covalent radii plus 0.1 Å, and hollows of different stacking aren't told apart. Wavenumbers are with the slab held still, so by the reduced mass the stretch of a bond to one of its atoms is too low, by up to about half where that atom is much the lighter.", "search": "The learned potential PET-MAD relaxed 112 starts, which were made by docking it at random sites. It then tried 64 changes to the lowest. Another learned potential relaxed 144 more starts. DFT relaxed 5 of the proposed structures.", "known_errors": ["Against 9 binding energies of H, O and small molecules on Ru, Rh and Ir, derived from measurements, the mean absolute error was 0.33 eV (29% of the mean size) in rev-vdW-DF2, 0.49 (43%) in r²SCAN+rVV10, 0.33 (29%) in optB88-vdW and 0.29 (25%) in RPBE. In rev-vdW-DF2, all of them were too strong. RPBE's error is mostly that of NH₃ and two alkanes, which it binds too weakly or not at all. In rev-vdW-DF2, 7 differences between them of over 0.2 eV (0.61 on average) were 25% off, and 100% had the right sign. So rev-vdW-DF2 missed our pass mark (0.2 eV and 25%, with differences under 50% off and 85% right in sign). Trends between faces are barely tested. No measured case had a halogen, a precursor or a large ligand, or was on Mo or a compound.", "A random 75 early fragments were searched again, about three times as hard and from another seed. In rev-vdW-DF2 that found a state over 0.1 eV lower (3% of a mean formation energy) in 6 of them, by at most 0.8 eV. The larger ones among them had had about 50 to 65 starts on PET-MAD, where later ones have 112."], "adsorption_energy_eV": {"reaction": "CH3CH(CH3)CH3(g) → CH3CH(CH3)CH3*", "rev-vdW-DF2": -0.38, "r²SCAN+rVV10": -0.38, "optB88-vdW": -0.45, "RPBE": 0.17, "range": "0.62 eV, 180% of their mean size (0.07 eV without RPBE)", "signs": "differ, but only by RPBE's"}, "formation_energy_eV": {"reaction": "4 CH4(g) → CH3CH(CH3)CH3* + 3 H2(g)", "rev-vdW-DF2": 1.52, "r²SCAN+rVV10": 1.77, "optB88-vdW": 1.45, "RPBE": 2.54, "range": "1.09 eV, 60% of their mean size (0.32 eV without RPBE)", "signs": "agree"}, "desorption": {"about": "Whole, by detailed balance with an ideal gas, assuming that every collision sticks with no barrier, on 15 sites a nm². It may react sooner. The adsorbate's atoms vibrate harmonically on a rigid slab, with imaginary modes and those under 50 cm⁻¹ raised to that, which understates the entropy of what is loosely bound.", "°C": [200, 300, 400], "rev-vdW-DF2_zero_point_change_on_adsorbing_eV": -0.02, "free_energy_of_adsorption_at_10_Pa_eV": {"rev-vdW-DF2": [0.7, 0.91, 1.12], "r²SCAN+rVV10": [0.69, 0.9, 1.12], "optB88-vdW": [0.62, 0.84, 1.05]}, "log10_rate_constant_per_s": {"rev-vdW-DF2": [11.4, 12.0, 12.4], "r²SCAN+rVV10": [11.4, 11.9, 12.3], "optB88-vdW": [10.7, 11.4, 11.8], "range": [0.7, 0.6, 0.6]}, "unbound_at_this_structure_or_too_weakly_bound_for_a_rate_in": ["RPBE"]}, "in_rev-vdW-DF2": {"bonded": "no bond to the slab", "bonds_to_the_slab_Å": "none, and the nearest contact is 2.22 Å", "own_bonds_Å": {"C1–C5": 1.52, "C5–C7": 1.52, "C5–C11": 1.52}, "bader_charge_e": -0.1, "bader_charges_e": {"C1": 0.02, "C5": 0.08, "C7": 0.02, "C11": 0.02}, "work_function_eV": {"clean": 4.22, "with_it": 3.88}, "largest_move_of_a_slab_atom_Å": 0.04, "wavenumbers_cm-1": "27 31 43 65 74 78 211 252 253 359 360 434 784 881 882 930 954 955 1142 1144 1165 1258 1258 1346 1347 1374 1421 1425 1426 1446 1447 1456 2563 2918 2920 2924 2984 2985 2988 2989 2991 2992", "structure_Å": "C1 0.00 0.00 3.72; H2 -0.99 -0.29 3.35; H3 0.23 1.01 3.34; H4 -0.06 0.06 4.82; C5 1.07 -1.01 3.31; H6 1.08 -1.02 2.18; C7 2.46 -0.59 3.75; H8 3.23 -1.29 3.39; H9 2.52 -0.55 4.85; H10 2.72 0.42 3.37; C11 0.72 -2.43 3.75; H12 -0.26 -2.74 3.37; H13 0.70 -2.48 4.85; H14 1.47 -3.15 3.39"}, "run_times": ["a search for a fragment's poses with the learned potential PET-MAD (98 atoms): 557 s on 16 vCPUs (AMD EPYC).", "relaxations with a learned potential, and not DFT (98 atoms): 38 s on one shared H100.", "rev-vdW-DF2 relaxation of a slab, 6 runs (84 to 98 atoms): 53 to 273 s each on 16 vCPUs (AMD EPYC, Intel Xeon).", "rev-vdW-DF2 single point on a slab, with a search for lower electronic states, 3 runs (84 to 98 atoms): 37 to 267 s each on 16 vCPUs (AMD EPYC, Intel Xeon).", "r²SCAN+rVV10 single point on a slab, with a search for lower electronic states, 2 runs (84 to 98 atoms): 130 to 399 s each on 16 vCPUs (AMD EPYC, Intel Xeon).", "optB88-vdW single point on a slab, with a search for lower electronic states, 2 runs (84 to 98 atoms): 73 to 74 s each on 16 vCPUs (AMD EPYC, Intel Xeon).", "RPBE single point on a slab, with a search for lower electronic states, 2 runs (84 to 98 atoms): 44 to 51 s each on 16 vCPUs (AMD EPYC, Intel Xeon).", "rev-vdW-DF2 force constants of an adsorbate by finite differences in the DFT code, 3 runs (98 atoms): 315 to 552 s each on 16 vCPUs (AMD EPYC)."]}